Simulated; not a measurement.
{"formula": "SrPdAg3", "space_group": "P2_1/m", "property": "optical response and colour of a metal", "method": {"name": "r²SCAN", "program": "dft", "known_error": "In our tests on 21 metals, its reflectance near 633 nm missed the measured one by 4 percentage points in the median, but by 19 to 28 in copper, TiN and AuAl₂, and in an earlier test by 38 in VN."}, "notes": ["The spectrum is that of independent particles, without local fields or spin–orbit coupling. The free electrons' damping isn't calculated, but taken as 0.1 eV. The transitions between bands are smeared by 0.1 eV, and their lifetimes, which would smooth peaks and dips, are left out.", "A reflectance is a flat surface's at normal incidence, and the colour is that of its mirror reflection in daylight. They and ε are means over polarisations. The film is free-standing and has that mean ε, and the sunlight is AM1.5G. The sphere is far smaller than the wavelength, and a value for a range is a mean over photon energy.", "r²SCAN puts the filled d bands of Ag too high, so any transitions from them begin too low, in a true metal by some tenths of an eV.", "The lowest plasmon is taken as the first energy at which ε₁ rises through zero with an ε₂ under 2, or under 5 if that zero is sharp."], "structure": {"cell": {"a": 5.52, "b": 5.658, "c": 7.249, "beta": 110.79}, "sites": [["Sr", "2e", 0.2086, 0.25, 0.1516], ["Pd", "2e", 0.6108, 0.25, 0.9698], ["Ag", "2e", 0.6743, 0.25, 0.6128], ["Ag", "4f", 0.2114, 0.0077, 0.6775]], "relaxed_in": "r²SCAN", "starting_structure": "a calculated one from the Alexandria database"}, "values": {"unscreened_plasma_energy_of_free_electrons_eV": 4.19, "least_unscreened_plasma_energy_over_polarisations_eV": 4.05, "polarisation_of_plasmon_and_onset": "none, as they are those of the mean ε", "lowest_plasmon_eV": null, "interband_onset_eV": null, "reflectance_percent": {"450 nm": 48, "550 nm": 56, "633 nm": 67, "650 nm": 69}, "permittivity_at_633_nm": {"ε1": -9.0, "ε2": 9.0}, "interband_ε2": {"0.5 eV": 72, "0.75 eV": 46, "1 eV": 40, "1.25 eV": 25, "1.5 eV": 17, "2 eV": 8.3, "3 eV": 6.8, "5 eV": 4.2}, "plasmonic_quality_−ε1/ε2_at_633_nm": 1.0, "colour_CIELAB": {"L*": 80, "a*": 5, "b*": 9, "C*": 10}, "sunlight_absorbed_by_an_opaque_piece_percent": 35, "daylight_through_a_10_nm_film_percent": 44, "width_of_hyperbolic_range_eV": 0.0, "absorption_of_a_small_sphere_in_water_um2_per_um3": {"400 to 700 nm": 31, "700 to 1350 nm": 4.9}, "mean_interband_ε2_from_800_to_2500_nm": 37}, "ground_state": {"method": "r²SCAN", "program": "dft", "energy_above_hull_meV_per_atom": 68, "magnetic_order": "none"}, "notes_on_the_results": {"notes": ["The free electrons' plasma energy is 4.19 eV (4.4 at 15° from c, 4.1 along b and 4.1 at 36° from a). The mean ε₁ first rises through zero at 7.25 eV, but with an ε₂ of 2.2 that is too damped to count as a plasmon. With such a loss a zero counts only if its width is under a fifth of its energy, and this one's width is 5.79 eV. The mean ε has no plasmon up to 24 eV.", "The mean ε₂ of the transitions between bands is already over 1 at 0.3 eV, the lowest energy that is looked at, so no onset is given.", "At 633 nm, by axis, ε is −11 + 6.3i perpendicular to the ab plane, −10 + 11i along b and −5.3 + 9.8i along a. Depending on the polarisation, the reflectance runs from 57 to 76%, a contrast of 20 points by the unrounded values.", "The absorption of a small sphere of it in water has no strong, clear peak between 0.5 and 5 eV, but rises to 83 μm² per μm³ by 5 eV. The sphere's plasmon needs ε₁ near −3.5 and a small ε₂.", "From 4.24 eV to 5.55 eV, ε₁ is negative for one polarisation and positive for another, and that is the widest of several such stretches. But to count as hyperbolic it has to be larger in size than ε₂ in both, and no such range is 0.05 eV wide. Within that stretch it comes nearest at 4.48 eV, where ε is −0.98 + 4.3i along b and 0.77 + 5.1i at 23° from a."]}, "run_times": {"this_property": ["r²SCAN single point with independent-particle optics (10 atoms, 280 k-points, 140-point k-mesh for the optics, 167 bands, k·p interpolation between the k-points): 5.2 min on 4 vCPUs (Intel Xeon)."]}}